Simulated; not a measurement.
{"material": "amorphous B₃₃Si₂₇Ti₂₁Zr₁₉ oxide", "family": "silicate glasses and oxynitrides", "design": {"base": "B", "second": "Ti", "second_percent": 21, "third": "Si", "third_percent": 27, "fourth": "Zr", "fourth_percent": 19, "nitrogen": 0}, "nominal_atomic_percent": {"B": 11.64, "O": 64.73, "Si": 9.52, "Ti": 7.41, "Zr": 6.7}, "method": "One cell of this glass, which learned potentials quenched from the melt and DFT then relaxed. One cell's values scatter about the glass's. Springs kept the hot anions from pairing. So fast a quench leaves more disorder than a real glass has, and the composition may really crystallise or unmix. VASP then calculated the cells in r²SCAN+rVV10 at one k-point, without spin. A cell counts as relaxed if no force is over 0.15 eV/Å. A learned potential proposes how the ions follow a strain or a field, and directions in which it slides are pinned. That can leave one cell's modulus a fifth too high. The moduli are Voigt's averages, an upper bound. Neighbours are counted within 1.32 times the cation's usual distance to its three nearest anions, and their means are over the cations. The mean bond length averages each kind of bond's median. The formation energy is from the elements' crystals and molecules, whose runs had their own cutoff and k-meshes, with no correction. The electrons' responses are plain r²SCAN's. The spectrum is of independent electrons on a finer mesh, with the empty bands raised by HSE06's shift. Tauc's line is fitted where α is 30,000 to 200,000 per cm, and no gap is given where it ends well below the cells' lowest transitions. The index is at 633 nm, from ε∞ in a finite field, with that spectrum's dispersion.", "check_against_measurements": {"summary": "Against measurements on dense films and bulk glasses of oxides and oxynitrides, this method's mean error, and its root-mean-square error in a change, were: density 1% low and 5% (45 cases); Young's modulus 18% low and 21% (29 cases); index 1% high and 3% (34 cases); dielectric constant κ 3% low and 37% (76 cases); Tauc gap 13% low and 23% (31 cases, and 1 with no value). Over amorphous materials of all sorts, they were 1% high and 2% for 50 bond lengths, and 1% high and 13% for 53 coordination numbers. No formation energy or thermal conductivity was compared.", "properties": {"density": {"bar": "met", "least_change_taken_as_resolved": "12%"}, "Young's modulus": {"bar": "missed, with an error in a change of 21% (23% among films), against a bar of 11% and 64% for predicting no change", "least_change_taken_as_resolved": "26%"}, "refractive index": {"bar": "missed, with an error in a change of 4.1% among films, against a bar of 3.5% and 19% for predicting no change", "least_change_taken_as_resolved": "7%"}, "dielectric constant κ": {"bar": "missed, with an error in a change of 37% (45% among films), against a bar of 15% and 90% for predicting no change", "least_change_taken_as_resolved": "57%"}, "Tauc gap": {"bar": "missed, with an error in a change of 23%, against a bar of 9% and 39% for predicting no change", "least_change_taken_as_resolved": "26%"}, "mean bond length": {"bar": "missed, with an error in a change of 2.7% among films, against a bar of 2% and 22% for predicting no change", "least_change_taken_as_resolved": "4%"}, "mean coordination number": {"bar": "missed, with an error in a change of 13% (15% among films), against a bar of 10% and 69% for predicting no change", "least_change_taken_as_resolved": "17%"}}}, "atoms_in_the_cell": {"B": 12, "O": 66, "Si": 9, "Ti": 8, "Zr": 7}, "density_g_per_cm3": 3.133, "youngs_modulus_gpa": 79.9, "mean_coordination": 4.472, "mean_bond_length_angstrom": 1.806, "formation_energy_ev_per_atom": -3.031, "bulk_modulus_gpa": 57.186, "shear_modulus_gpa": 31.528, "failures": [], "structure_from_the_learned_potential": {"cubic_cell_side_angstrom": 10.908, "positions_angstrom": {"B": [[7.23, 4.335, 8.268], [4.426, 9.375, 2.128], [0.381, 3.828, 6.748], [7.866, 8.633, 2.802], [4.4, 3.632, 4.971], [7.416, 4.321, 0.533], [1.796, 10.74, 8.827], [4.16, 10.409, 8.609], [8.463, 2.217, 8.273], [2.901, 5.744, 1.474], [0.414, 8.205, 0.359], [3.186, 9.225, 4.211]], "O": [[7.141, 5.678, 8.588], [9.202, 10.019, 8.578], [8.798, 6.843, 10.217], [6.843, 5.566, 0.768], [3.182, 1.462, 2.373], [8.366, 3.602, 8.208], [1.845, 2.952, 9.842], [7.704, 5.167, 5.274], [6.014, 3.759, 8.06], [7.61, 7.422, 2.173], [3.071, 0.137, 9.17], [8.724, 4.363, 0.999], [4.25, 5.582, 1.588], [10.047, 2.832, 10.484], [0.776, 0.739, 8.883], [9.614, 0.097, 3.924], [7.43, 1.429, 8.711], [4.233, 8.609, 4.842], [4.732, 2.312, 4.965], [9.483, 3.002, 3.397], [8.103, 10.821, 6.112], [9.626, 1.66, 7.816], [3.346, 4.137, 4.272], [10.631, 7.199, 1.097], [2.228, 6.614, 2.276], [1.409, 7.859, 10.426], [10.392, 6.573, 5.259], [0.137, 4.02, 8.041], [9.458, 1.011, 1.365], [5.907, 6.719, 6.489], [2.254, 4.977, 0.54], [7.112, 8.37, 8.851], [0.08, 0.55, 5.998], [10.249, 3.471, 5.875], [3.28, 9.477, 2.884], [4.24, 3.956, 9.695], [5.36, 0.146, 8.73], [1.641, 3.947, 6.225], [1.487, 2.296, 4.202], [6.03, 0.057, 4.399], [0.744, 7.082, 7.576], [2.488, 5.406, 8.835], [8.468, 9.55, 2.042], [4.662, 1.689, 0.238], [0.922, 0.132, 2.905], [10.487, 9.039, 6.257], [9.032, 7.155, 7.498], [5.015, 8.189, 1.855], [5.138, 4.506, 5.718], [7.518, 8.817, 4.13], [9.572, 5.868, 2.795], [0.804, 4.866, 3.876], [10.812, 8.728, 3.443], [6.889, 3.285, 10.791], [3.421, 6.858, 6.905], [4.404, 6.995, 9.308], [0.068, 9.491, 0.644], [0.815, 2.514, 1.71], [3.952, 9.225, 7.948], [4.977, 10.502, 1.625], [5.792, 6.161, 3.792], [1.349, 9.595, 8.239], [2.093, 9.582, 4.936], [7.403, 2.229, 4.858], [5.781, 1.919, 2.636], [6.254, 9.341, 6.446]], "Si": [[6.043, 1.673, 4.227], [1.63, 1.572, 2.75], [8.057, 7.059, 8.787], [4.629, 1.177, 1.738], [7.047, 9.978, 5.165], [10.4, 7.422, 6.654], [1.795, 3.834, 4.601], [2.665, 4.308, 10.028], [6.191, 5.68, 5.269]], "Ti": [[4.648, 8.132, 6.505], [10.101, 10.362, 2.035], [0.203, 2.582, 9.153], [10.569, 10.554, 7.627], [9.938, 2.706, 1.471], [0.34, 10.057, 4.684], [5.691, 6.544, 2.033], [8.799, 6.353, 1.075]], "Zr": [[0.441, 6.826, 3.081], [9.326, 1.608, 5.122], [9.466, 4.787, 4.481], [4.582, 5.526, 8.178], [5.626, 2.323, 9.607], [2.318, 7.566, 8.667], [7.264, 10.205, 8.076]]}}, "structure_relaxed_by_dft": {"cubic_cell_side_angstrom": 10.925, "positions_angstrom": {"B": [[7.254, 4.351, 8.273], [4.451, 9.388, 2.121], [0.381, 3.833, 6.751], [7.881, 8.66, 2.813], [4.402, 3.648, 4.968], [7.441, 4.338, 0.522], [1.787, 10.749, 8.85], [4.158, 10.413, 8.638], [8.479, 2.218, 8.26], [2.911, 5.758, 1.493], [0.416, 8.212, 0.363], [3.192, 9.231, 4.209]], "O": [[7.176, 5.693, 8.606], [9.217, 10.04, 8.586], [8.821, 6.872, 10.246], [6.863, 5.574, 0.799], [3.186, 1.466, 2.363], [8.385, 3.605, 8.208], [1.822, 2.96, 9.897], [7.715, 5.169, 5.289], [6.028, 3.786, 8.068], [7.633, 7.451, 2.177], [3.064, 0.124, 9.202], [8.757, 4.385, 0.986], [4.261, 5.582, 1.624], [10.028, 2.789, 10.485], [0.764, 0.738, 8.896], [9.645, 0.1, 3.935], [7.444, 1.436, 8.713], [4.237, 8.625, 4.864], [4.738, 2.325, 4.978], [9.498, 3.001, 3.402], [8.132, 10.837, 6.129], [9.634, 1.654, 7.775], [3.344, 4.15, 4.271], [10.655, 7.203, 1.112], [2.23, 6.629, 2.293], [1.406, 7.861, 10.438], [10.396, 6.58, 5.263], [0.145, 4.006, 8.053], [9.462, 1.024, 1.384], [5.929, 6.737, 6.504], [2.273, 5.0, 0.54], [7.124, 8.383, 8.873], [0.096, 0.54, 5.996], [10.259, 3.482, 5.881], [3.303, 9.478, 2.883], [4.229, 3.936, 9.695], [5.36, 0.138, 8.744], [1.636, 3.949, 6.217], [1.487, 2.299, 4.194], [6.029, 0.063, 4.441], [0.749, 7.081, 7.561], [2.485, 5.408, 8.848], [8.481, 9.588, 2.056], [4.705, 1.699, 0.243], [0.925, 0.127, 2.893], [10.495, 9.048, 6.257], [9.053, 7.175, 7.519], [5.031, 8.2, 1.819], [5.143, 4.528, 5.714], [7.53, 8.843, 4.144], [9.588, 5.881, 2.805], [0.788, 4.868, 3.871], [10.794, 8.75, 3.438], [6.91, 3.315, 10.781], [3.443, 6.868, 6.929], [4.427, 6.999, 9.341], [0.068, 9.499, 0.649], [0.805, 2.522, 1.706], [3.957, 9.229, 7.973], [5.005, 10.528, 1.646], [5.818, 6.196, 3.803], [1.332, 9.606, 8.257], [2.08, 9.567, 4.919], [7.421, 2.23, 4.872], [5.792, 1.927, 2.657], [6.275, 9.356, 6.474]], "Si": [[6.051, 1.677, 4.25], [1.631, 1.572, 2.741], [8.078, 7.075, 8.814], [4.647, 1.188, 1.745], [7.062, 9.996, 5.186], [10.41, 7.433, 6.657], [1.792, 3.841, 4.59], [2.661, 4.313, 10.048], [6.206, 5.696, 5.281]], "Ti": [[4.663, 8.149, 6.525], [10.116, 10.386, 2.035], [0.204, 2.576, 9.174], [10.579, 10.577, 7.631], [9.945, 2.718, 1.464], [0.33, 10.066, 4.684], [5.703, 6.554, 2.038], [8.825, 6.379, 1.092]], "Zr": [[0.442, 6.847, 3.102], [9.344, 1.608, 5.149], [9.471, 4.781, 4.473], [4.594, 5.536, 8.206], [5.638, 2.333, 9.611], [2.302, 7.564, 8.677], [7.269, 10.219, 8.11]]}}, "run_times": ["melt and quench on the learned potential PET-MAD-S 1.6 (with VASP's single points, to correct its pressure), 6 runs (102 atoms): 7,129 to 11,233 s each on 4 vCPUs (AMD EPYC).", "r²SCAN+rVV10 relaxation in VASP, 6 runs (102 atoms): 408 to 2,495 s each on 16 vCPUs (AMD EPYC).", "r²SCAN response to a field in VASP, 4 runs (102 atoms): 2,308 to 3,380 s each on 16 vCPUs (AMD EPYC).", "r²SCAN+rVV10 force constants in VASP, 4 runs (102 atoms): 789 to 1,081 s each on 16 vCPUs (AMD EPYC).", "r²SCAN+rVV10 elastic constants in VASP, 5 runs (102 atoms): 874 to 2,311 s each on 16 vCPUs (AMD EPYC).", "HSE06 levels in VASP, 4 runs (102 atoms): 138 to 273 s each on 16 vCPUs (AMD EPYC, Intel Xeon).", "r²SCAN optical spectrum in VASP, 4 runs (102 atoms): 538 to 968 s each on 16 vCPUs (AMD EPYC).", "r²SCAN+rVV10 elastic constants in VASP, with no result: 987 s on 16 vCPUs (AMD EPYC)."]}